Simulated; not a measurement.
{"film": "amorphous Ga₂O₃", "defect": "one added H", "method": "Plane-wave PAW DFT in VASP 6.6.1, with the potentials In_d, Ga_d_GW, Zn, O and H, at 450 eV, in a periodic amorphous cell of about 72 metal atoms, made self-consistent at the one k-point (¼, ¼, ¼). Each run begins with a rough one in PBEsol, which in a charged cell gives a BRMIX warning, as it starts from neutral atoms. Every run is a single point at a structure that r²SCAN relaxed in our DFT code, in a cell that a learned potential had quenched. A defect's structure is a minimum from a search about one site. It needn't be the lowest there, nor its charge the stable one. The cell has one defect for about 100 O, and a uniform background cancels any charge. Its O are matched to the perfect film's by the least movement, which also names any vacant site, and a distance from the defect is from the nearest of that site and its H. r²SCAN and LAK are meta-GGAs, and HSE06 is a screened hybrid. A shift is a core electron's binding energy, as XPS sees it, less its element's mean in the perfect cell. An initial-state shift has no hole, and is that of the depth of r²SCAN's 1s level, for the metals too. A shift with the hole comes from the cost in total energy of taking an electron from one atom's O 1s, In 3d, Ga 2p or Zn 2p shell and out of the cell, while the valence electrons relax, without spin, and the atoms and the other core electrons are held. That cost less the 1s level's depth is set against its mean over eight O, or two atoms of that metal, drawn at random from the perfect cell, and the difference is added to the initial-state shift. A defect's cell is aligned with the perfect one on the levels of the half of the atoms that lie furthest from the defect. The atoms described are any hydroxyl's O, the nearest metal to any H on metal and, where electrons are trapped, the nearby metal or pair of metals whose spheres gain most s electrons in r²SCAN. Beside an H, those must also match the metals that hold the electrons in our DFT code. If that leaves no O or no metal, the most changed one is added, which is that within 4 Å whose 1s level the defect moves most, up or down. In, Ga and Zn count as bonded to O within 2.65, 2.35 and 2.5 Å, and to H within 2.45, 2.2 and 2.25, and H to O within 1.3.", "film's_making": "The film is modelled by 8 cubic, periodic and stoichiometric cells of 180 atoms, with no surface and no hydrogen of their own. A learned potential cooled each from a melt, at 10 K/ps from 1,900 to 700 K, at no pressure. r²SCAN relaxed the cells to zero pressure, though a cube keeps a shear stress of about 1 GPa, and aged them: it put a vacancy (neutral, and +2) or a proton at each O, or a hydride beside each metal atom, relaxed, undid that and relaxed again, and kept any form that was over 0.04 eV lower with no O–O or metal–metal bond. A wider search can still find lower ones. A sputtered or ALD film isn't made so, and its structure may differ.", "known_errors": "An initial-state shift can have the wrong sign beside a defect: in our first 450 or so defects, r²SCAN's hole added 0.4 to 1.0 eV at a hydroxyl, and took 0.3 to 1.0 eV from a metal with trapped electrons, 0.2 ± 0.1 from a hydride's metal and 0.1 ± 0.2 from an O beside a vacancy. Beside a charged defect that was alone, with no free carriers, the shifts would be roughly 0.2 eV higher for each positive charge and lower for each negative one, which can be 100% of them, and that isn't added. The few drawn atoms leave the zero of the shifts with a hole unsure by about 0.04 eV, or 8% of a shift of 0.5 eV. In five defects' cells, a cutoff of 600 eV or four k-points moved r²SCAN's shifts by at most 0.01 eV, or 2% of their mean size. Between gases, such shifts were within about 5% of those of PySCF with all electrons, though each metal had only two or three gases. No larger cell was tried, and no second code has repeated a film.", "lab_check": "Against hydroxyls' measured O 1s shifts in eight crystalline hydroxides and oxyhydroxides, r²SCAN's were 14% (0.16 eV) off on average, mostly too small, which passes our bar of 25%. LAK's and HSE06's were 12% off. In amorphous InGaZnO₄, ZnGa₂O₄ and ZnAl₂O₄, seven separations of O 1s from a metal's line, less the same in that metal's own oxide, were 92% (0.23 eV) off in r²SCAN, which misses that bar, though the sources themselves scatter by 0.1 to 0.3 eV. The shifts of metal–metal bonds in GaSe and InSe had the right sign and were 33% too small, but are too few for a test. No shift at a vacancy or a hydride was checked.", "series": "XPS shifts: added H atoms in amorphous Ga₂O₃", "cell": {"name": "cell 2, site 148", "atoms_with_no_defect": "Ga72 O108", "side_Å": 12.88, "film's_density_g/cm³": 5.26}, "charge": "−1", "hydrogen_is": "H on metal", "atoms_within_4_Å_of_the_defect_or_described_below,_by_their_numbers_in_this_cell,_xyz_in_Å": "H 180: 0.00 0.00 0.00; Ga 35: -0.68 1.17 0.80; O 143: 1.27 2.06 0.50; O 86: -2.42 0.51 0.68; O 147: -1.34 0.85 -2.12; O 144: 0.30 -2.63 -0.24; O 93: 2.68 -0.29 -0.66; Ga 23: 2.02 1.56 -1.26; Ga 8: -2.67 -0.15 -1.03; O 105: -0.19 1.27 2.59; Ga 14: 2.04 -2.12 -0.35; O 148: 2.03 -0.40 2.14; O 83: -1.12 2.97 0.19; Ga 19: 1.76 1.44 2.24; O 127: -2.03 -1.60 -2.06; Ga 31: -1.06 2.65 -1.95; Ga 2: -0.36 -3.31 1.37; O 110: 0.79 3.05 -1.78; Ga 55: -3.07 -0.96 1.66; Ga 22: -1.14 -0.53 -3.47; Ga 41: -0.63 -3.11 -1.92; O 75: 2.16 0.65 -2.96; Ga 20: 3.60 -0.33 1.09; O 97: -1.99 -2.57 1.93; O 175: 0.11 -1.99 -3.32; Ga 43: 0.78 3.88 0.36", "about_this_form": ["A wider search in r²SCAN has since found a lower form at this site and charge.", "This form came from a search for H on metal, which usually isn't the lowest at this charge: in r²SCAN a hydroxyl beside a metal–metal bond is often lower."], "atoms": [{"line": "O 1s of atom 86", "is": "the most changed O within 4 Å", "neighbours_(and_how_many_O_each_metal_has)": "Ga at 1.84 Å (5 O), Ga at 1.86 Å (4 O), Ga at 1.88 Å (5 O)", "from_the_defect_Å": 2.57, "in_the_perfect_film": "Ga at 1.79 Å (4 O), Ga at 1.85 Å (5 O), Ga at 1.93 Å (5 O)", "moved_from_there_Å": 0.65, "initial-state_shift_in_r²SCAN_eV": -0.4, "of_which_the_change_from_the_perfect_film_eV": -0.77, "shift_with_the_hole_eV": {"r²SCAN": -0.33, "LAK": -0.34, "HSE06": -0.35}}, {"line": "Ga 2p of atom 35", "is": "the nearest metal to an H on metal", "neighbours": "O at 1.86, 1.87, 1.95 and 2.17 Å; H at 1.57 Å; nearest metal Ga at 2.85 Å", "from_the_defect_Å": 1.58, "in_the_perfect_film": "O at 1.79, 1.81, 1.82 and 1.97 Å; nearest metal Ga at 2.83 Å", "moved_from_there_Å": 0.53, "initial-state_shift_in_r²SCAN_eV": -0.48, "of_which_the_change_from_the_perfect_film_eV": -0.84, "shift_with_the_hole_eV": {"r²SCAN": -0.6, "LAK": -0.61, "HSE06": -0.64}}], "other_atoms_within_4_Å": {"columns": "the atom (and its neighbours), its distance from the defect in Å, its initial-state shift in r²SCAN, and the change in that from the perfect film, in eV", "rows": ["O 143 (Ga4) 2.47 0.17 -0.63", "O 147 (Ga3) 2.65 -0.22 -0.21", "O 144 (Ga3) 2.65 0.81 -0.05", "O 93 (Ga4) 2.77 0.56 -0.05", "Ga 23 (5 O) 2.85 0.67 -0.25", "Ga 8 (5 O) 2.86 -0.54 -0.11", "O 105 (Ga3) 2.89 -0.15 -0.37", "Ga 14 (4 O) 2.97 0.52 0.00", "O 148 (Ga3) 2.98 -0.01 -0.13", "O 83 (Ga4) 3.18 0.23 -0.30", "Ga 19 (5 O) 3.19 -0.08 -0.15", "O 127 (Ga4) 3.31 -0.48 0.02", "Ga 31 (5 O) 3.46 -0.04 -0.27", "Ga 2 (4 O) 3.60 0.36 0.02", "O 110 (Ga4) 3.62 0.05 -0.26", "Ga 55 (5 O) 3.62 -0.42 -0.22", "Ga 22 (5 O) 3.69 0.01 -0.02", "Ga 41 (5 O) 3.71 0.18 0.02", "O 75 (Ga3) 3.72 0.55 0.01", "Ga 20 (5 O) 3.77 0.05 -0.14", "O 97 (Ga3) 3.78 0.44 0.01", "O 175 (Ga3) 3.87 0.39 0.09", "Ga 43 (6 O) 3.98 0.10 -0.21"]}, "initial-state_shifts_in_r²SCAN_of_the_cell's_108_O": {"mean_change_from_the_perfect_film_of_the_13_within_4_Å_eV": -0.2, "greatest_eV": {"here": 0.81, "at_the_same_sites_in_the_perfect_film": 0.86}, "number_over_+0.8_eV": {"here": 1, "at_the_same_sites_in_the_perfect_film": 2}}, "rough_addition_to_the_shifts_beside_the_defect_if_it_were_alone,_with_no_background_or_free_carriers,_as_a_point_charge_in_the_film's_calculated_static_permittivity_eV": -0.23, "mean_seconds_for_one_hole_on_16_vCPUs,_with_the_last_two_starting_from_r²SCAN's_orbitals": {"the start in PBEsol": 266, "r²SCAN": 358, "LAK": 352, "HSE06": 2848}, "run_times": ["r²SCAN ground state, with core levels and field gradients, in VASP, 2 runs (180 to 181 atoms): 594 to 1,002 s each on 16 vCPUs (AMD EPYC, Intel Xeon).", "single points with a core hole in r²SCAN, then LAK, then HSE06, in VASP, 2 runs (181 atoms): 3,782 to 3,871 s each on 16 vCPUs (AMD EPYC).", "LAK ground state, with core levels and field gradients, in VASP (181 atoms): 1,140 s on 16 vCPUs (Intel Xeon).", "HSE06 ground state, with core levels and field gradients, in VASP (181 atoms): 1,910 s on 16 vCPUs (Intel Xeon)."]}